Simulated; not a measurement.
{"formula": "V6SnGe", "space_group": "Pm-3", "property": "a calculation that gave no result", "of": {"calculation": "the spins' linear response", "settings": {"transition": "Curie", "functional": "r2SCAN"}}, "method": {"name": "the spins' linear response, for the crystal as relaxed in r²SCAN", "program": "dft"}, "caution": "The crystal's structure or ground state is in some doubt; see the notes after the results.", "structure": {"cell": {"a": 4.844}, "sites": [["V", "6f", 0.262, 0, 0.5], ["Sn", "1a", 0, 0, 0], ["Ge", "1b", 0.5, 0.5, 0.5]], "relaxed_in": "r²SCAN", "starting_structure": "a calculated one from the Open Quantum Materials Database"}, "ground_state": {"method": "r²SCAN", "program": "dft", "energy_above_hull_meV_per_atom": 40, "magnetic_order": "ferrimagnetic"}, "notes_on_the_results": {"notes": ["The calculation in r²SCAN gave no ordering temperature. The response couldn't be completed, as happens where a moment dies on the finer mesh or the state is unstable, so there are no values.", "The remaining notes are on the crystal's structure and ground state.", "DFT often gives a metal weak moments that the real one lacks, so this one's may not be real.", "In its magnetic order, a distortion strains the crystal by up to 0.3% and shifts atoms by up to 0.02 Å, which is averaged out in the structure that is given."]}, "run_times": {"this_calculation": ["r²SCAN single point (16 atoms, 64 k-points, spin-polarised, light settings): 26 s on 4 vCPUs (AMD EPYC).", "r²SCAN single point with exchange couplings, stopped by an error (16 atoms, 432 k-points, spin-polarised): 23 min on 16 vCPUs (AMD EPYC).", "Together these used 6.1 vCPU-hours."]}}